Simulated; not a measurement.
{"formula": "Na2In3GaBr6", "space_group": "C2/m", "property": "spin–orbit splittings at the band edges", "method": {"name": "r²SCAN with spin–orbit coupling", "program": "dft", "known_error": "In our tests on 11 semiconductors with no atom heavier than tellurium, r²SCAN's split-off energies were typically 5% under the measured ones (in Carrier and Wei, arXiv:cond-mat/0403409), while its gaps are usually too narrow, and its spin splittings have had only one test against measurement (Sakano et al., arXiv:1205.3005)."}, "notes": ["The bands, and so the gap, were made self-consistent with spin–orbit coupling, with no atom moved.", "The crystal has an inversion, which with time reversal keeps every level twofold, so no band's spins are split.", "Coordinates of k are in the reciprocal axes of the conventional cell.", "The remaining notes are on the crystal's structure and ground state.", "The gap of a halide in r²SCAN+rVV10 is typically 25 to 35% too narrow, by our tests."], "structure": {"cell": {"a": 19.667, "b": 4.334, "c": 9.079, "beta": 106.58}, "sites": [["Na", "4i", 0.3299, 0, 0.1687], ["In", "2a", 0, 0, 0], ["In", "4i", 0.335, 0, 0.6792], ["Ga", "2c", 0, 0, 0.5], ["Br", "4i", 0.1696, 0, 0.6028], ["Br", "4i", 0.1745, 0, 0.0604], ["Br", "4i", 0.4845, 0, 0.2541]], "relaxed_in": "r²SCAN+rVV10", "starting_structure": "a calculated one from the Alexandria database"}, "values": {"r²SCAN_gap_without_the_coupling_eV": 1.79, "r²SCAN_gap_with_the_coupling_eV": 1.77, "valence_top_at": "zone-boundary point k = (1, 0, 0)", "conduction_bottom_at": "zone-boundary point k = (0.5, 0.5, 0)", "valence_spin_splitting_meV": 0, "valence_spin_splitting_coefficient_α_eV_Å": 0, "conduction_spin_splitting_meV": 0, "conduction_spin_splitting_coefficient_α_eV_Å": 0}, "ground_state": {"method": "r²SCAN+rVV10", "program": "dft", "energy_above_hull_meV_per_atom": 82, "magnetic_order": "none"}, "notes_on_the_results": {"notes": ["Without the coupling, neither edge is a threefold level that lies clear of the other bands, so no split-off energy is given."]}, "run_times": {"this_property": ["r²SCAN single point, 2 runs (12 atoms): 12 s (24 k-points) and 26 s (108 k-points) on 4 vCPUs (Intel Xeon).", "r²SCAN single point with band energies (12 atoms, 24 k-points, bands at 66 k-points): 7 s on 16 vCPUs (Intel Xeon).", "r²SCAN single point with band energies (12 atoms, 24 k-points, bands at 28 k-points): 21 s on 4 vCPUs (Intel Xeon).", "r²SCAN+SOC single point with band energies (12 atoms, 24 k-points, with a search for the band edges over many further k-points): 16 s on 16 vCPUs (Intel Xeon).", "Together these used 10 vCPU-minutes."]}}